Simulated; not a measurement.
{"formula": "Zn2Sn2Sb3As", "space_group": "C2", "property": "band gap", "method": {"name": "HSE06, without phonons or spin–orbit coupling, but for the values that name the coupling", "program": "dft"}, "notes": ["The change that spin–orbit coupling makes to the gap is from HSE06 made self-consistent with it.", "The gap with the coupling is the one to compare with measurement.", "In our tests on 16 gaps under 4 eV, HSE06 with the coupling was 0.2 eV narrower than measured on average, and it can be 1 eV narrower in an ionic crystal."], "caution": "Some of these results are doubtful; see the notes after them.", "values": {"band_gap_eV": 0.47, "gap_type": "direct", "valence_top_at": "Γ", "conduction_bottom_at": "Γ", "least_direct_gap_eV": 0.47, "band_gap_with_spin_orbit_eV": 0.28, "least_direct_gap_with_spin_orbit_eV": 0.28}, "structure": {"cell": {"a": 13.812, "b": 6.175, "c": 6.168, "beta": 116.41}, "sites": [["Zn", "4c", 0.1188, 0, 0.8542], ["Sn", "4c", 0.1221, 0.5257, 0.3825], ["Sb", "2a", 0, 0.2393, 0], ["Sb", "4c", 0.2496, 0.2633, 0.7793], ["As", "2b", 0, 0.7845, 0.5]], "relaxed_in": "r²SCAN+rVV10", "starting_structure": "a calculated one from the Open Quantum Materials Database"}, "ground_state": {"method": "r²SCAN+rVV10", "program": "dft", "energy_above_hull_meV_per_atom": 11, "band_gap_eV": 0.14, "band_gap_with_spin_orbit_eV": 0.0, "magnetic_order": "none"}, "notes_on_the_results": {"notes": ["In so narrow a gap the coupling may have inverted the bands, which this calculation doesn't check."], "on_the_method": {"known_error": "In our tests on 27 semiconductors to which it gave under 1 eV, HSE06 missed the measured gap by 0.2 eV on average."}}, "run_times": {"this_property": ["HSE06 single point with band energies, 6 runs (8 atoms): from 68 s (32 k-points, bands at 1 k-point) to 2.5 min (75 k-points, bands at 5 k-points) on 16 vCPUs, summing to 10 min.", "HSE06+SOC single point (8 atoms, 42 k-points): 5.0 min on 16 vCPUs (AMD EPYC).", "HSE06+SOC single point with band energies, 3 runs (8 atoms, 42 k-points, bands at 5 k-points): 34 to 63 min each on 16 vCPUs, summing to 2.5 h.", "Together these used 43 vCPU-hours."]}}